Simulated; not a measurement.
{"formula": "BiTaO4", "space_group": "Pnna", "property": "relaxed structure and ground state", "method": {"name": "AM05", "program": "VASP 6.6.1", "in_general": "The crystal is relaxed with density functional theory in VASP, a plane-wave PAW code, using AM05, a GGA functional, with spin. DFT starts from a learned potential's guess (PET-MAD or PET-OMat) where that lies near the starting structure, and from the starting structure too where the guess goes far. A few collinear magnetic orders are tried wherever a moment survives, and the relaxation keeps the starting symmetry unless such an order lowers it. All this is at 0 K, for perfectly ordered crystals, without zero-point energy, spin–orbit coupling, a Hubbard U or long-range dispersion forces. VASP gives the energies, forces and stresses, and our own optimiser moves the atoms and the cell, with the stress corrected for the finite cutoff.", "caveats": ["Spin–orbit coupling, which is left out, may narrow this gap. In our tests on 266 insulators with bismuth, pooled over methods from PBE and r²SCAN to hybrids and G₀W₀, it took 0.45 eV off the gap in the median, and up to 1.7."]}, "values": {"volume_Å3_per_atom": 13.9, "density_g_per_cm3": 9.04, "band_gap_eV": 3.08, "least_direct_gap_eV": 3.12, "magnetic_order": "none"}, "structure": {"cell": {"a": 5.671, "b": 11.795, "c": 4.987}, "sites": [["Bi", "4c", 0.25, 0, 0.2205], ["Ta", "4d", 0.6318, 0.25, 0.25], ["O", "8e", 0.0825, 0.0978, 0.9115], ["O", "8e", 0.1483, 0.696, 0.0073]], "relaxed_in": "AM05", "starting_structure": "a measured one from the Crystallography Open Database", "before_relaxation": {"space_group": "Pnna", "cell": {"a": 5.638, "b": 11.773, "c": 4.961}, "sites": [["Bi", "4c", 0.25, 0, 0.2208], ["Ta", "4d", 0.6371, 0.25, 0.25], ["O", "8e", 0.081, 0.093, 0.906], ["O", "8e", 0.136, 0.697, 0.037]]}}, "measured": ["Measured at an unlisted temperature: a = 5.638 Å, b = 11.773 Å and c = 4.961 Å (Lee et al., Journal of Solid State Chemistry 174, 310, 2003; COD 1532721). The relaxed volume is 1.3% larger. In the measured cell, the relaxed fractional coordinates put every atom within 0.17 Å of its measured place."], "notes_on_the_results": {"notes": ["Relaxed BiTaO₄: space group Pnna, 24 atoms in the primitive cell, 13.90 Å³ per atom, 9.04 g/cm³", "Neighbours: Bi has 6 O (2 at 2.15, 2 at 2.31 and 2 at 2.74 Å). Ta has 6 O (2 at 1.90, 2 at 1.99 and 2 at 2.10 Å) [TaO₆ octahedron, uneven bonds, angles 81 to 98°]. O1 has 1 Ta at 1.99 Å and 2 Bi at 2.15 and 2.31 Å. O2 has 2 Ta at 1.90 and 2.10 Å (142° apart) and 1 Bi at 2.74 Å. The shortest Bi–Bi distance is 3.59 Å, Bi–Ta 3.66 Å and Ta–Ta 3.78 Å.", "DFT ends in this structure both from the starting structure and from a learned potential's guess.", "Elemental O couldn't be calculated in AM05, so there is no formation energy.", "Magnetism: no moments survive from a start with parallel spins.", "Band gap (AM05): 3.08 eV, indirect, from Γ to a point near k = (0.2, 0, 0). At their nearest, the two edges' k-points lie 0.22 Å⁻¹ apart. The least direct gap is 3.12 eV, at Γ. Spin–orbit coupling, which is left out, may narrow this gap. In our tests on 266 insulators with bismuth, pooled over methods from PBE and r²SCAN to hybrids and G₀W₀, it took 0.45 eV off the gap in the median, and up to 1.7. Here k is in the reciprocal axes of the conventional cell."]}, "run_times": {"this_calculation": ["VASP, AM05 single point, 3 runs (24 atoms): from 1.7 min to 17 min (both of those: 18 k-points, spin-polarised, light settings) on 32 vCPUs, summing to 26 min.", "The learned potential PET-OMat, finite-difference Hessian to precondition DFT's relaxation, 2 runs (24 atoms): 11 s each on 4 vCPUs (AMD EPYC).", "VASP, AM05 relaxation, 2 runs (24 atoms): 4.2 min (18 k-points, 4 steps) and 8.4 min (12 k-points, 7 steps) on 32 vCPUs.", "VASP, AM05 single point with band energies (24 atoms, 24 k-points, bands at 81 k-points): 8.6 min on 32 vCPUs (AMD EPYC).", "Together these used 25 vCPU-hours."]}}